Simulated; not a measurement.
{"formula": "SiTe2", "space_group": "Ibam", "property": "surface energy and band edges", "of": {"face": "(1 0 0)", "termination": "Te, with Si at 1.48 Å beneath it as cut"}, "method": {"name": "r²SCAN+rVV10 on a slab, with HSE06 for the band edges that are marked so", "program": "dft", "known_error": "In our tests on ten faces, ionisation energies were on average 0.4 eV off in HSE06 and 0.8 in r²SCAN, and up to 1.1 and 1.7 too low (MgO), and seven faces' affinities 0.3 and 0.4 eV off on average, and up to 0.9 and 1.2; the surface energy is untested."}, "notes": ["Layers, chains or molecules can stay where the learned potential left them, with forces under the limit, so the outer atoms' moves are unsure.", "The cut breaks no bond between nearest neighbours.", "The slab is bare and stoichiometric. A learned potential (PET-OMat) chose its cut and starting positions, from which r²SCAN+rVV10 relaxed it, with its middle held. A reconstruction may have been missed.", "The remaining notes are on the crystal's structure and ground state.", "With spin–orbit coupling a gap in r²SCAN+rVV10 is usually too narrow, so it needn't be nearer the real one than the gap without."], "caution": "The crystal's structure or ground state is in some doubt; see the notes after the results.", "values": {"surface_energy_J_per_m2": 0.16, "ionisation_energy_eV": 5.15, "electron_affinity_eV": 4.79, "ionisation_energy_hse06_eV": 5.38, "electron_affinity_hse06_eV": 4.6, "gap_at_face_eV": 0.36, "tensile_surface_stress_averaged_over_directions_N_per_m": -0.1, "outer_atoms_move_out_from_slab_middle_A": {"Te": 0.03}}, "structure": {"cell": {"a": 6.79, "b": 9.488, "c": 6.438}, "sites": [["Si", "4a", 0, 0, 0.25], ["Te", "8j", 0.2185, 0.1326, 0]], "relaxed_in": "r²SCAN+rVV10", "starting_structure": "a guess, made by putting other elements into a known structure and scaling its cell", "slab": {"atoms": 42, "thickness_A": 23.8, "surface_cell": {"a": 6.44, "b": 9.49, "gamma": 90.0}}}, "ground_state": {"method": "r²SCAN+rVV10", "program": "dft", "energy_above_hull_meV_per_atom": 32, "magnetic_order": "none"}, "notes_on_the_results": {"notes": ["The values leave out spin–orbit coupling, which takes the crystal's gap from 0.36 to 0.22 eV, and can move both band edges.", "The remaining notes are on the crystal's structure and ground state.", "The crystal lies 32 meV per atom above another structure of this formula, one built by analogy with a form of SiS₂, in space group P2_1/c, whose strongest bonds, judged by their lengths, form a three-dimensional network.", "In r²SCAN+rVV10, a gap as narrow as this crystal's is often half the real one, or less."]}, "run_times": {"this_property": ["The learned potential PET-OMat, first guess at the structure, which DFT may not use (6 atoms): 8 s on 4 vCPUs (AMD EPYC).", "The learned potential PET-OMat, screening and relaxations of candidate slabs, 3 runs (at most 128 atoms): from 23 s (1 face) to 2.9 min (13 faces) on 16 vCPUs (AMD EPYC), summing to 3.9 min.", "r²SCAN+rVV10 relaxation in a fixed cell, 6 runs (cell with vacuum): from 11 s (18 atoms, 16 k-points, 4 steps) to 48 s (36 atoms, 16 k-points, 2 steps) on 16 vCPUs, summing to 3.2 min.", "r²SCAN+rVV10 single point, 6 runs (cell with vacuum): from 12 s (18 atoms, 25 k-points) to 35 s (42 atoms, 15 k-points) on 16 vCPUs, summing to 2.4 min.", "r²SCAN+rVV10 single point, 6 runs: from 12 s (6 atoms, 150 k-points) to 34 s (30 atoms, 6 k-points, cell with vacuum) on 4 vCPUs (Intel Xeon), summing to 2.5 min.", "r²SCAN+rVV10 single point with band energies, 3 runs (cell with vacuum): from 25 s (24 atoms, 25 k-points, bands at 13 k-points) to 58 s (36 atoms, 25 k-points, bands at 16 k-points) on 16 vCPUs (Intel Xeon), summing to 2.2 min.", "r²SCAN+rVV10 single point with band energies, 2 runs (6 atoms, bands at 1 k-point): 6 s (75 k-points) and 7 s (108 k-points) on 4 vCPUs (Intel Xeon).", "HSE06 single point with band energies (6 atoms, 75 k-points, bands at 3 k-points): 18 s on 16 vCPUs (Intel Xeon).", "HSE06 single point, 3 runs (cell with vacuum): from 43 s (18 atoms, 9 k-points) to 2.5 min (30 atoms, 6 k-points) on 16 vCPUs (Intel Xeon), summing to 4.0 min.", "Together these used 4.5 vCPU-hours.", "These runs were for 3 cuts of its faces together."]}}